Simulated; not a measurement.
{"series": "on hydroxylated α-Al₂O₃(0001), with 15.3 bridging OH per nm²: M(NtBu)₂(NMe₂)₂ binds at O–H and loses NMe₂ as HNMe₂", "what_changes": "the central atom M", "about": "These values are gathered from the members' own records, and the series may have further members that aren't given here. A pair of members is compared in the methods that have both. The methods disagree on it if two put it in opposite orders, each by more than any stated margin, and it's otherwise too close to tell if one is within that margin. Signs are counted likewise. A percentage is null where the mean size is within the margin. Agreement between methods doesn't show that they're right.", "quantities": [{"quantity": "the barrier from the lowest earlier minimum on the surface to the saddle, in eV", "methods_and_checks": ["Plane-wave PAW DFT on slabs in the DFT code, with no zero-point terms. A learned potential proposed the structures, r²SCAN+rVV10 converged them, and any other method is a single point on those. This sort of step missed our check against measurements. Against 4 measured apparent activation energies, of silanes with silica's OH and of water with Al–CH₃, with zero-point terms added, r²SCAN+rVV10 was off by 0.27 eV on average (31% of their mean size), and too low in 2. On the same structures the error was 0.26 eV (30%) in HSE06-D3(BJ), 0.28 eV (33%) in rev-vdW-DF2, 0.48 eV (56%) in RPBE. Of 5 differences over 0.3 eV between those cases, r²SCAN+rVV10 had the right sign in 3, and was off by 0.45 eV (55%) on average. One reference was measured in supercritical CO₂, and one is our slope through two measured rates. No barrier of a metal precursor, or on a nitride, was checked. As a rough test of energies, one molecule's ligand exchanges in r²SCAN+rVV10 released this share of a whole cycle's measured heat, which includes the film's condensation: 72% for Al₂O₃. RPBE has no dispersion term, so can put a state that dispersion binds, as it does a large adsorbed molecule, far too high. The methods' agreement is therefore also counted without it."], "members": [{"member": "Mo", "note": "Its own record lists a doubt.", "r²SCAN+rVV10": 0.76, "HSE06-D3(BJ)": 0.82, "rev-vdW-DF2": 0.77, "RPBE": 1.78, "ωB97M-V": 0.92}, {"member": "W", "note": "Its own record lists a doubt.", "r²SCAN+rVV10": 0.75, "HSE06-D3(BJ)": 0.78, "rev-vdW-DF2": 0.75, "RPBE": 1.84, "ωB97M-V": 0.91}], "agreement": {"margin": 0.03, "all methods but RPBE": {"on_each_member's_sign": {"agree": 2, "disagree": 0}, "on_each_pair's_order": {"agree": 0, "disagree": 0, "too_close_to_tell": 1}}, "all methods": {"on_each_member's_sign": {"agree": 2, "disagree": 0}, "on_each_pair's_order": {"agree": 0, "disagree": 1}}, "HSE06-D3(BJ) against r²SCAN+rVV10": {"on_each_member's_sign": {"agree": 2, "disagree": 0}, "on_each_pair's_order": {"agree": 0, "disagree": 0, "too_close_to_tell": 1}, "mean_difference": 0.045, "mean_absolute_difference_as_percent_of_the_mean_size": 6.0, "mean_absolute_difference_in_changes_between_members_as_percent_of_their_mean_size": null}, "rev-vdW-DF2 against r²SCAN+rVV10": {"on_each_member's_sign": {"agree": 2, "disagree": 0}, "on_each_pair's_order": {"agree": 0, "disagree": 0, "too_close_to_tell": 1}, "mean_difference": 0.005, "mean_absolute_difference_as_percent_of_the_mean_size": 0.7, "mean_absolute_difference_in_changes_between_members_as_percent_of_their_mean_size": null}, "ωB97M-V against r²SCAN+rVV10": {"on_each_member's_sign": {"agree": 2, "disagree": 0}, "on_each_pair's_order": {"agree": 0, "disagree": 0, "too_close_to_tell": 1}, "mean_difference": 0.16, "mean_absolute_difference_as_percent_of_the_mean_size": 21.2, "mean_absolute_difference_in_changes_between_members_as_percent_of_their_mean_size": null}, "RPBE against r²SCAN+rVV10": {"on_each_member's_sign": {"agree": 2, "disagree": 0}, "on_each_pair's_order": {"agree": 0, "disagree": 0, "too_close_to_tell": 1}, "mean_difference": 1.06, "mean_absolute_difference_as_percent_of_the_mean_size": 139.7, "mean_absolute_difference_in_changes_between_members_as_percent_of_their_mean_size": null}}}, {"quantity": "the largest rise on the whole way from the reactants to the products, any desorption included, in eV", "methods_and_checks": ["Plane-wave PAW DFT on slabs in the DFT code, with no zero-point terms. A learned potential proposed the structures, r²SCAN+rVV10 converged them, and any other method is a single point on those. This sort of step missed our check against measurements. Against 4 measured apparent activation energies, of silanes with silica's OH and of water with Al–CH₃, with zero-point terms added, r²SCAN+rVV10 was off by 0.27 eV on average (31% of their mean size), and too low in 2. On the same structures the error was 0.26 eV (30%) in HSE06-D3(BJ), 0.28 eV (33%) in rev-vdW-DF2, 0.48 eV (56%) in RPBE. Of 5 differences over 0.3 eV between those cases, r²SCAN+rVV10 had the right sign in 3, and was off by 0.45 eV (55%) on average. One reference was measured in supercritical CO₂, and one is our slope through two measured rates. No barrier of a metal precursor, or on a nitride, was checked. As a rough test of energies, one molecule's ligand exchanges in r²SCAN+rVV10 released this share of a whole cycle's measured heat, which includes the film's condensation: 72% for Al₂O₃. RPBE has no dispersion term, so can put a state that dispersion binds, as it does a large adsorbed molecule, far too high. The methods' agreement is therefore also counted without it."], "members": [{"member": "Mo", "note": "Its own record lists a doubt.", "r²SCAN+rVV10": 0.76, "HSE06-D3(BJ)": 0.82, "rev-vdW-DF2": 0.77, "RPBE": 2.41, "ωB97M-V": 0.92}, {"member": "W", "note": "Its own record lists a doubt.", "r²SCAN+rVV10": 0.75, "HSE06-D3(BJ)": 0.78, "rev-vdW-DF2": 0.75, "RPBE": 2.45, "ωB97M-V": 0.91}], "agreement": {"margin": 0.03, "all methods but RPBE": {"on_each_member's_sign": {"agree": 2, "disagree": 0}, "on_each_pair's_order": {"agree": 0, "disagree": 0, "too_close_to_tell": 1}}, "all methods": {"on_each_member's_sign": {"agree": 2, "disagree": 0}, "on_each_pair's_order": {"agree": 0, "disagree": 1}}, "HSE06-D3(BJ) against r²SCAN+rVV10": {"on_each_member's_sign": {"agree": 2, "disagree": 0}, "on_each_pair's_order": {"agree": 0, "disagree": 0, "too_close_to_tell": 1}, "mean_difference": 0.045, "mean_absolute_difference_as_percent_of_the_mean_size": 6.0, "mean_absolute_difference_in_changes_between_members_as_percent_of_their_mean_size": null}, "rev-vdW-DF2 against r²SCAN+rVV10": {"on_each_member's_sign": {"agree": 2, "disagree": 0}, "on_each_pair's_order": {"agree": 0, "disagree": 0, "too_close_to_tell": 1}, "mean_difference": 0.005, "mean_absolute_difference_as_percent_of_the_mean_size": 0.7, "mean_absolute_difference_in_changes_between_members_as_percent_of_their_mean_size": null}, "ωB97M-V against r²SCAN+rVV10": {"on_each_member's_sign": {"agree": 2, "disagree": 0}, "on_each_pair's_order": {"agree": 0, "disagree": 0, "too_close_to_tell": 1}, "mean_difference": 0.16, "mean_absolute_difference_as_percent_of_the_mean_size": 21.2, "mean_absolute_difference_in_changes_between_members_as_percent_of_their_mean_size": null}, "RPBE against r²SCAN+rVV10": {"on_each_member's_sign": {"agree": 2, "disagree": 0}, "on_each_pair's_order": {"agree": 0, "disagree": 0, "too_close_to_tell": 1}, "mean_difference": 1.68, "mean_absolute_difference_as_percent_of_the_mean_size": 221.9, "mean_absolute_difference_in_changes_between_members_as_percent_of_their_mean_size": null}}}, {"quantity": "the saddle's energy from the gas, in eV", "methods_and_checks": ["Plane-wave PAW DFT on slabs in the DFT code, with no zero-point terms. A learned potential proposed the structures, r²SCAN+rVV10 converged them, and any other method is a single point on those. This sort of step missed our check against measurements. Against 4 measured apparent activation energies, of silanes with silica's OH and of water with Al–CH₃, with zero-point terms added, r²SCAN+rVV10 was off by 0.27 eV on average (31% of their mean size), and too low in 2. On the same structures the error was 0.26 eV (30%) in HSE06-D3(BJ), 0.28 eV (33%) in rev-vdW-DF2, 0.48 eV (56%) in RPBE. Of 5 differences over 0.3 eV between those cases, r²SCAN+rVV10 had the right sign in 3, and was off by 0.45 eV (55%) on average. One reference was measured in supercritical CO₂, and one is our slope through two measured rates. No barrier of a metal precursor, or on a nitride, was checked. As a rough test of energies, one molecule's ligand exchanges in r²SCAN+rVV10 released this share of a whole cycle's measured heat, which includes the film's condensation: 72% for Al₂O₃. RPBE has no dispersion term, so can put a state that dispersion binds, as it does a large adsorbed molecule, far too high. The methods' agreement is therefore also counted without it."], "members": [{"member": "Mo", "note": "Its own record lists a doubt.", "r²SCAN+rVV10": -0.27, "HSE06-D3(BJ)": -0.35, "rev-vdW-DF2": -0.09, "RPBE": 2.41, "ωB97M-V": -0.19}, {"member": "W", "note": "Its own record lists a doubt.", "r²SCAN+rVV10": -0.25, "HSE06-D3(BJ)": -0.37, "rev-vdW-DF2": -0.08, "RPBE": 2.45, "ωB97M-V": -0.17}], "agreement": {"margin": 0.03, "all methods but RPBE": {"on_each_member's_sign": {"agree": 2, "disagree": 0}, "on_each_pair's_order": {"agree": 0, "disagree": 0, "too_close_to_tell": 1}}, "all methods": {"on_each_member's_sign": {"agree": 0, "disagree": 2}, "on_each_pair's_order": {"agree": 0, "disagree": 0, "too_close_to_tell": 1}}, "HSE06-D3(BJ) against r²SCAN+rVV10": {"on_each_member's_sign": {"agree": 2, "disagree": 0}, "on_each_pair's_order": {"agree": 0, "disagree": 0, "too_close_to_tell": 1}, "mean_difference": -0.1, "mean_absolute_difference_as_percent_of_the_mean_size": 38.5, "mean_absolute_difference_in_changes_between_members_as_percent_of_their_mean_size": null}, "rev-vdW-DF2 against r²SCAN+rVV10": {"on_each_member's_sign": {"agree": 2, "disagree": 0}, "on_each_pair's_order": {"agree": 0, "disagree": 0, "too_close_to_tell": 1}, "mean_difference": 0.175, "mean_absolute_difference_as_percent_of_the_mean_size": 67.3, "mean_absolute_difference_in_changes_between_members_as_percent_of_their_mean_size": null}, "ωB97M-V against r²SCAN+rVV10": {"on_each_member's_sign": {"agree": 2, "disagree": 0}, "on_each_pair's_order": {"agree": 0, "disagree": 0, "too_close_to_tell": 1}, "mean_difference": 0.08, "mean_absolute_difference_as_percent_of_the_mean_size": 30.8, "mean_absolute_difference_in_changes_between_members_as_percent_of_their_mean_size": null}, "RPBE against r²SCAN+rVV10": {"on_each_member's_sign": {"agree": 0, "disagree": 2}, "on_each_pair's_order": {"agree": 0, "disagree": 0, "too_close_to_tell": 1}, "mean_difference": 2.69, "mean_absolute_difference_as_percent_of_the_mean_size": 1034.6, "mean_absolute_difference_in_changes_between_members_as_percent_of_their_mean_size": null}}}, {"quantity": "the adsorption energy, in eV", "methods_and_checks": ["Plane-wave PAW DFT on slabs in the DFT code, with no zero-point terms. A learned potential proposed the structures, r²SCAN+rVV10 converged them, and any other method is a single point on those. This sort of step missed our check against measurements. Against 4 measured apparent activation energies, of silanes with silica's OH and of water with Al–CH₃, with zero-point terms added, r²SCAN+rVV10 was off by 0.27 eV on average (31% of their mean size), and too low in 2. On the same structures the error was 0.26 eV (30%) in HSE06-D3(BJ), 0.28 eV (33%) in rev-vdW-DF2, 0.48 eV (56%) in RPBE. Of 5 differences over 0.3 eV between those cases, r²SCAN+rVV10 had the right sign in 3, and was off by 0.45 eV (55%) on average. One reference was measured in supercritical CO₂, and one is our slope through two measured rates. No barrier of a metal precursor, or on a nitride, was checked. As a rough test of energies, one molecule's ligand exchanges in r²SCAN+rVV10 released this share of a whole cycle's measured heat, which includes the film's condensation: 72% for Al₂O₃. RPBE has no dispersion term, so can put a state that dispersion binds, as it does a large adsorbed molecule, far too high. The methods' agreement is therefore also counted without it."], "members": [{"member": "Mo", "note": "Its own record lists a doubt.", "r²SCAN+rVV10": -1.03, "HSE06-D3(BJ)": -1.17, "rev-vdW-DF2": -0.86, "RPBE": 0.63, "ωB97M-V": -1.11}, {"member": "W", "note": "Its own record lists a doubt.", "r²SCAN+rVV10": -0.99, "HSE06-D3(BJ)": -1.15, "rev-vdW-DF2": -0.83, "RPBE": 0.61, "ωB97M-V": -1.09}], "agreement": {"margin": 0.03, "all methods but RPBE": {"on_each_member's_sign": {"agree": 2, "disagree": 0}, "on_each_pair's_order": {"agree": 0, "disagree": 0, "too_close_to_tell": 1}}, "all methods": {"on_each_member's_sign": {"agree": 0, "disagree": 2}, "on_each_pair's_order": {"agree": 0, "disagree": 0, "too_close_to_tell": 1}}, "HSE06-D3(BJ) against r²SCAN+rVV10": {"on_each_member's_sign": {"agree": 2, "disagree": 0}, "on_each_pair's_order": {"agree": 0, "disagree": 0, "too_close_to_tell": 1}, "mean_difference": -0.15, "mean_absolute_difference_as_percent_of_the_mean_size": 14.9, "mean_absolute_difference_in_changes_between_members_as_percent_of_their_mean_size": 50.0}, "rev-vdW-DF2 against r²SCAN+rVV10": {"on_each_member's_sign": {"agree": 2, "disagree": 0}, "on_each_pair's_order": {"agree": 0, "disagree": 0, "too_close_to_tell": 1}, "mean_difference": 0.165, "mean_absolute_difference_as_percent_of_the_mean_size": 16.3, "mean_absolute_difference_in_changes_between_members_as_percent_of_their_mean_size": 25.0}, "ωB97M-V against r²SCAN+rVV10": {"on_each_member's_sign": {"agree": 2, "disagree": 0}, "on_each_pair's_order": {"agree": 0, "disagree": 0, "too_close_to_tell": 1}, "mean_difference": -0.09, "mean_absolute_difference_as_percent_of_the_mean_size": 8.9, "mean_absolute_difference_in_changes_between_members_as_percent_of_their_mean_size": 50.0}, "RPBE against r²SCAN+rVV10": {"on_each_member's_sign": {"agree": 0, "disagree": 2}, "on_each_pair's_order": {"agree": 0, "disagree": 0, "too_close_to_tell": 1}, "mean_difference": 1.63, "mean_absolute_difference_as_percent_of_the_mean_size": 161.4, "mean_absolute_difference_in_changes_between_members_as_percent_of_their_mean_size": 150.0}}}, {"quantity": "the reaction energy, in eV", "methods_and_checks": ["Plane-wave PAW DFT on slabs in the DFT code, with no zero-point terms. A learned potential proposed the structures, r²SCAN+rVV10 converged them, and any other method is a single point on those. This sort of step missed our check against measurements. Against 4 measured apparent activation energies, of silanes with silica's OH and of water with Al–CH₃, with zero-point terms added, r²SCAN+rVV10 was off by 0.27 eV on average (31% of their mean size), and too low in 2. On the same structures the error was 0.26 eV (30%) in HSE06-D3(BJ), 0.28 eV (33%) in rev-vdW-DF2, 0.48 eV (56%) in RPBE. Of 5 differences over 0.3 eV between those cases, r²SCAN+rVV10 had the right sign in 3, and was off by 0.45 eV (55%) on average. One reference was measured in supercritical CO₂, and one is our slope through two measured rates. No barrier of a metal precursor, or on a nitride, was checked. As a rough test of energies, one molecule's ligand exchanges in r²SCAN+rVV10 released this share of a whole cycle's measured heat, which includes the film's condensation: 72% for Al₂O₃. RPBE has no dispersion term, so can put a state that dispersion binds, as it does a large adsorbed molecule, far too high. The methods' agreement is therefore also counted without it."], "members": [{"member": "Mo", "note": "Its own record lists a doubt.", "r²SCAN+rVV10": -1.45, "HSE06-D3(BJ)": -1.72, "rev-vdW-DF2": -1.25, "RPBE": 0.36, "ωB97M-V": -1.57}, {"member": "W", "note": "Its own record lists a doubt. In HSE06-D3(BJ) and RPBE another of its products lies lower.", "r²SCAN+rVV10": -1.54, "HSE06-D3(BJ)": -1.69, "rev-vdW-DF2": -1.28, "RPBE": 0.66, "ωB97M-V": -1.67}], "agreement": {"margin": 0.03, "all methods but RPBE": {"on_each_member's_sign": {"agree": 2, "disagree": 0}, "on_each_pair's_order": {"agree": 0, "disagree": 0, "too_close_to_tell": 1}}, "all methods": {"on_each_member's_sign": {"agree": 0, "disagree": 2}, "on_each_pair's_order": {"agree": 0, "disagree": 1}}, "HSE06-D3(BJ) against r²SCAN+rVV10": {"on_each_member's_sign": {"agree": 2, "disagree": 0}, "on_each_pair's_order": {"agree": 0, "disagree": 0, "too_close_to_tell": 1}, "mean_difference": -0.21, "mean_absolute_difference_as_percent_of_the_mean_size": 14.0, "mean_absolute_difference_in_changes_between_members_as_percent_of_their_mean_size": 133.3}, "rev-vdW-DF2 against r²SCAN+rVV10": {"on_each_member's_sign": {"agree": 2, "disagree": 0}, "on_each_pair's_order": {"agree": 0, "disagree": 0, "too_close_to_tell": 1}, "mean_difference": 0.23, "mean_absolute_difference_as_percent_of_the_mean_size": 15.4, "mean_absolute_difference_in_changes_between_members_as_percent_of_their_mean_size": 66.7}, "ωB97M-V against r²SCAN+rVV10": {"on_each_member's_sign": {"agree": 2, "disagree": 0}, "on_each_pair's_order": {"agree": 1, "disagree": 0}, "mean_difference": -0.125, "mean_absolute_difference_as_percent_of_the_mean_size": 8.4, "mean_absolute_difference_in_changes_between_members_as_percent_of_their_mean_size": 11.1}, "RPBE against r²SCAN+rVV10": {"on_each_member's_sign": {"agree": 0, "disagree": 2}, "on_each_pair's_order": {"agree": 0, "disagree": 1}, "mean_difference": 2.0, "mean_absolute_difference_as_percent_of_the_mean_size": 134.1, "mean_absolute_difference_in_changes_between_members_as_percent_of_their_mean_size": 433.3}}}]}